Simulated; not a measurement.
{"formula": "Co12Pt17", "space_group": "I-43m", "property": "orbital make-up of the electronic states", "method": {"name": "r²SCAN, with Löwdin's projections of the states", "program": "our DFT code", "known_error": "In our tests on 61 crystals, our DFT code and VASP agreed within 0.05 eV on a centre and 1 point on a share nine times in ten, but another choice of orbitals often changes a share by 10 to 60% of itself, and typically moves a centre by 0.1 eV, or by 0.3 for an early metal's d and 0.7 for a metal's p."}, "notes": ["Our DFT code projects the states on free atoms' orbitals, made orthogonal by Löwdin's method, and our own script averages over energy, so counts and shares are approximate.", "A shell's centre is the mean energy of the middle 80% of its filled states, over all its element's atoms, and its marks are the means around their 10% and 90% points. Its count includes its share of the bonds, so a formally empty shell has one too.", "Energies are from the Fermi level, and states are counted down to −12 eV. A shell may have gaps between its marks, so its centre is a mean and needn't be a level. Weight in a distant band can pull a mark far out, and the centre too.", "Densities of states are of both spins, and are converged to about 5%, except beside narrow peaks and in dips. Those at the Fermi level are averaged over about 0.1 eV, so beside a steep edge they take in its tail.", "The rest of the states lies in shells that aren't named, such as most elements' outer s, or in no orbital, as between the atoms. Most metals' empty p shells aren't projected on, so their neighbours' counts and shares take in part of that weight.", "These states are calculated without spin–orbit coupling, which would split Pt 5d.", "The remaining notes are on the crystal's structure and ground state.", "r²SCAN puts the magnetic metals Cr, Fe and Co too low in energy beside many of their compounds, so one that has been made can seem unstable, most of all where that element is among its competing phases.", "r²SCAN can give a metal moments that are too large, or that the real one lacks, and can choose the wrong order."], "structure": {"cell": {"a": 9.268}, "sites": [["Co", "24g", 0.0891, 0.0891, 0.2731], ["Pt", "2a", 0, 0, 0], ["Pt", "8c", 0.331, 0.331, 0.331], ["Pt", "24g", 0.1467, 0.1467, 0.5363]], "relaxed_in": "r²SCAN", "starting_structure": "a calculated one from the Alexandria database"}, "values": {"filled_shells": {"Co 3d": {"electrons_per_atom": 7.6, "centre_eV": -3.25, "lower_mark_eV": -5.5, "upper_mark_eV": -1.1}, "Pt 5d": {"electrons_per_atom": 9.0, "centre_eV": -3.64, "lower_mark_eV": -6.2, "upper_mark_eV": -1.0}}, "states_at_the_fermi_level_per_eV_per_atom": 0.71, "mean_states_per_eV_per_atom_in_ranges_from_the_fermi_level": {"−1.5 to 0 eV": 1.06, "−0.3 to 0 eV": 0.59, "0 to 0.3 eV": 1.17, "0 to 1.5 eV": 0.9}, "shares_at_the_fermi_level_percent": {"Co 3d": 51, "Pt 5d": 37, "the rest": 12}, "states_at_the_fermi_level_per_eV_per_atom_of_its_element": {"Co 3d": 0.88, "Pt 5d": 0.44}}, "ground_state": {"method": "r²SCAN", "program": "our DFT code", "energy_above_hull_meV_per_atom": 67, "magnetic_order": "ferromagnetic"}, "notes_on_the_results": {"notes": ["Within 1.5 eV of the Fermi level the density of states, per eV and atom and averaged over about 0.1 eV, is highest (1.63) at −1.30 eV. Within 1.5 eV of the Fermi level it is lowest (0.32) at +1.45 eV."]}, "run_times": {"this_property": ["Our DFT code, r²SCAN single point with density of states (29 atoms, 6×6×6 k-mesh, 10×10×10 k-mesh for the density of states, spin-polarised): 9.6 min on 16 vCPUs (Intel Xeon)."]}}